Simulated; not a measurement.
{"formula": "Ba2Ta6O15(TeO3)2", "space_group": "C2/m", "property": "phonon spectrum", "method": {"name": "harmonic phonons by finite displacements in r²SCAN", "program": "Our DFT code for the forces and phonopy 4.13 for the interpolation, with our own scripts for the force constants and sums", "known_error": "In our tests of r²SCAN, 11 of 136 crystals with a measured structure had an imaginary mode, and in 7 crystals whose lowest mode was at 20i to 73i cm⁻¹, VASP's lay within 9 cm⁻¹ of it."}, "notes": ["The force constants are from frozen waves at 6 distinct wavevectors, on a superlattice that is at least 11 Å across.", "The LO–TO splitting is from Born charges and ε∞ found by perturbation theory in our DFT code with r²SCAN.", "The optical frequencies at Γ are without the shift of the longitudinal modes.", "The zone's boundary is listed only where a wave doubles the cell.", "The dispersion's lines are in the reciprocal axes of the conventional cell, and run from Γ up to the wave that doubles the primitive cell. A point with * is interpolated, which is least sure for the lowest branches, and can make a real mode imaginary. At ζ = 0 the longitudinal modes have their shift for that direction. Only the lowest and the highest modes are listed, and … stands for the rest.", "A negative frequency is an imaginary one.", "Wavevectors q are in the reciprocal axes of the conventional cell.", "The values leave out spin–orbit coupling.", "The remaining notes are on the crystal's structure and ground state.", "In a wide-gap oxide of Ti, V, Nb, Ta, Mo or W, the gap in r²SCAN is typically 0 to 15% below the measured edge of absorption, by our tests."], "caution": "Some of these results are doubtful; see the notes after them.", "structure": {"cell": {"a": 16.751, "b": 5.694, "c": 9.613, "beta": 96.77}, "sites": [["Ba", "4i", 0.1372, 0, 0.5283], ["Ta", "4i", 0.0996, 0, 0.9192], ["Ta", "4i", 0.3236, 0, 0.8264], ["Ta", "4i", 0.4793, 0, 0.3355], ["Te", "4i", 0.2748, 0, 0.2481], ["O", "2a", 0, 0, 0], ["O", "4h", 0, 0.2791, 0.5], ["O", "4i", 0.2093, 0, 0.8479], ["O", "4i", 0.358, 0, 0.3975], ["O", "4i", 0.4181, 0, 0.721], ["O", "8j", 0.066, 0.2412, 0.7792], ["O", "8j", 0.1454, 0.2487, 0.0536], ["O", "8j", 0.218, 0.2404, 0.3307]], "relaxed_in": "r²SCAN", "starting_structure": "a measured one from the Crystallography Open Database"}, "values": {"has_imaginary_modes": true, "most_imaginary_frequency_cm-1": -43, "most_imaginary_at": "q = (1, 0, 1/2)", "highest_frequency_cm-1": 991, "optical_frequencies_at_gamma_cm-1": [41, 65, 66, 70, 71, 73, 83, 85, 88, 96, 103, 104, 106, 107, 109, 112, 117, 117, 123, 129, 143, 147, 150, 157, 160, 163, 175, 176, 199, 199, 202, 203, 218, 220, 220, 234, 235, 236, 239, 250, 254, 258, 262, 264, 268, 280, 296, 297, 310, 318, 319, 341, 353, 372, 375, 377, 384, 385, 389, 393, 396, 418, 424, 431, 434, 434, 507, 512, 517, 541, 574, 594, 604, 608, 627, 628, 632, 651, 655, 671, 671, 672, 683, 737, 740, 847, 910, 934, 969, 986], "highest_longitudinal_frequency_at_gamma_cm-1": 989, "frequencies_at_zone_boundary_cm-1": {"q = (1, 0, 1/2)": [-43, 43, 45, 47, 61, 66, 67, 68, 69, 76, 78, 83, 83, 89, 99, 104, 106, 108, 115, 117, 118, 126, 131, 137, 138, 143, 154, 169, 171, 185, 186, 189, 207, 207, 216, 223, 227, 231, 235, 239, 243, 250, 256, 261, 263, 267, 273, 278, 279, 296, 302, 315, 317, 325, 337, 353, 362, 364, 379, 383, 391, 398, 402, 415, 425, 427, 429, 429, 440, 512, 517, 519, 545, 573, 605, 606, 623, 628, 631, 660, 661, 665, 668, 673, 677, 736, 739, 781, 870, 927, 933, 971, 991], "q = (1, 0, 0)": [-35, 38, 49, 50, 54, 59, 60, 70, 78, 83, 84, 85, 88, 91, 92, 93, 105, 110, 111, 112, 121, 122, 133, 134, 135, 149, 159, 167, 170, 191, 191, 199, 201, 204, 205, 212, 237, 238, 238, 248, 250, 250, 256, 258, 262, 271, 279, 287, 292, 296, 310, 311, 318, 324, 329, 343, 365, 374, 380, 385, 388, 395, 401, 411, 418, 425, 429, 431, 440, 510, 513, 517, 539, 579, 605, 606, 622, 629, 629, 662, 663, 664, 666, 666, 677, 734, 741, 806, 848, 939, 944, 964, 990], "q = (0, 0, 1/2)": [30, 42, 55, 56, 61, 66, 69, 69, 79, 80, 83, 84, 94, 95, 101, 102, 107, 107, 109, 117, 118, 126, 127, 136, 144, 154, 159, 164, 167, 172, 189, 199, 202, 202, 209, 218, 224, 227, 230, 236, 240, 247, 248, 252, 253, 258, 261, 272, 279, 294, 300, 321, 334, 337, 345, 363, 368, 381, 383, 387, 388, 388, 395, 400, 420, 423, 432, 434, 436, 507, 517, 541, 575, 594, 602, 609, 628, 629, 630, 640, 645, 666, 670, 671, 673, 689, 736, 741, 909, 924, 925, 969, 991], "q = (1/2, 1/2, 0)": [32, 61, 63, 66, 67, 70, 72, 79, 82, 85, 91, 99, 102, 102, 104, 110, 113, 125, 126, 128, 133, 133, 145, 156, 158, 160, 175, 176, 178, 181, 182, 196, 203, 210, 213, 224, 228, 233, 239, 248, 249, 250, 255, 264, 278, 287, 288, 290, 298, 301, 304, 306, 322, 326, 330, 332, 356, 363, 368, 369, 385, 389, 406, 414, 416, 418, 424, 429, 470, 507, 520, 525, 536, 566, 592, 603, 618, 624, 645, 654, 655, 663, 670, 672, 690, 734, 735, 858, 859, 928, 935, 948, 974], "q = (1/2, 1/2, 1/2)": [42, 60, 61, 62, 70, 72, 75, 77, 78, 84, 92, 92, 100, 101, 113, 113, 114, 122, 125, 129, 133, 134, 150, 151, 158, 160, 166, 176, 180, 182, 183, 193, 202, 214, 214, 226, 229, 234, 239, 246, 247, 249, 257, 268, 269, 278, 286, 289, 296, 309, 309, 314, 319, 320, 333, 334, 354, 356, 362, 378, 381, 389, 410, 412, 420, 422, 423, 428, 468, 508, 517, 528, 533, 567, 591, 603, 619, 622, 644, 652, 657, 663, 665, 671, 694, 734, 736, 843, 873, 930, 932, 946, 974]}, "dispersion_cm-1": {"(ζ, 0, 0)": {"ζ = 0": [0, 0, 0, 41, 65, 66, 70, 71, 73, 83, 85, 88, 96, 103, 104, 107, 107, "…", 848, 934, 947, 969, 986], "ζ = 1/2*": [18, 30, 31, 55, 61, 63, 65, 73, 74, 78, 83, 87, 93, 94, 96, "…", 848, 936, 946, 966, 989], "ζ = 1": [-35, 38, 49, 50, 54, 59, 60, 70, 78, 83, 84, 85, 88, 91, 92, "…", 848, 939, 944, 964, 990]}, "(0, ζ, 0)": {"ζ = 0": [0, 0, 0, 41, 65, 66, 71, 73, 73, 83, 85, 91, 96, 103, 104, 106, 107, "…", 847, 910, 934, 969, 986], "ζ = 1/2*": [45, 58, 63, 63, 68, 70, 72, 81, 83, 86, 87, 91, 102, 102, 108, "…", 859, 928, 934, 949, 973], "ζ = 1": [-35, 38, 49, 50, 54, 59, 60, 70, 78, 83, 84, 85, 88, 91, 92, "…", 848, 939, 944, 964, 990]}, "(0, 0, ζ)": {"ζ = 0": [0, 0, 0, 41, 65, 66, 70, 73, 74, 83, 85, 88, 96, 103, 104, 107, 107, "…", 909, 917, 934, 969, 989], "ζ = 1/4*": [18, 25, 45, 47, 63, 64, 70, 70, 76, 76, 87, 90, 96, 101, 103, 106, "…", 909, 919, 931, 969, 990], "ζ = 1/2": [30, 42, 55, 56, 61, 67, 69, 69, 79, 80, 83, 84, 94, 95, 101, "…", 909, 924, 925, 969, 991]}}, "density_of_states": {"bin_width_cm-1": 50, "percent_of_modes": [2, 13, 11, 8, 10, 9, 6, 7, 6, 1, 4, 2, 5, 6, 2, 0, 1, 1, 2, 2], "percent_imaginary": 0.1}, "mean_frequency_cm-1": null, "zero_point_energy_meV_per_atom": null, "vibrational_entropy_J_per_K_mol_atoms": null, "isochoric_heat_capacity_J_per_K_mol_atoms": null}, "ground_state": {"method": "r²SCAN", "program": "our DFT code", "energy_above_hull_meV_per_atom": 0, "magnetic_order": "none"}, "notes_on_the_results": {"notes": ["There are imaginary modes at 2 of the 6 wavevectors that were calculated. The lowest calculated mode is 43i cm⁻¹ at q = (1, 0, 1/2). It has 95% of its kinetic energy on O. O moves furthest. So the crystal would distort at 0 K, unless zero-point motion prevents it. Heat can make such a structure stable, which harmonic phonons can't show.", "The sums over the modes don't count as values, since they need every mode to be real. With every imaginary mode, which is 0.1% of all, taken as a real one of the same size, the sums over the zone give a mean frequency of 344 cm⁻¹, a zero-point energy of 63.9 meV per atom, and at 298 K an entropy of 22.8 and a heat capacity of 19.3 J/(K·mol of atoms)."]}, "run_times": {"this_property": ["Our DFT code, r²SCAN single point, 240 runs: from 16 s (31 atoms, 48 k-points) to 79 s (62 atoms, 24 k-points) on 16 vCPUs, summing to 2.9 h.", "Our DFT code, r²SCAN DFPT permittivity and Born charges with their ground state (31 atoms, 24 k-points, further k-points of its own for the field's response): 49 s on 16 vCPUs (AMD EPYC).", "phonopy, phonon spectrum and thermal properties from given force constants (31 atoms): 15 s on 4 vCPUs (AMD EPYC).", "phonopy, phonon density of states from given force constants (31 atoms): 6 s on 4 vCPUs (AMD EPYC).", "phonopy, phonon dispersion from given force constants (31 atoms): 2 s on 4 vCPUs (AMD EPYC).", "Together these used 46 vCPU-hours."]}}